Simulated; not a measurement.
{"formula": "LiBeAs", "space_group": "P4/nmm", "property": "electric field gradients and quadrupole couplings", "method": {"name": "r²SCAN", "program": "dft", "known_error": "In our tests on 74 crystals, 83 quadrupole couplings of various elements lay typically 10% from the measured ones, and within 25% four times in five, though small ones can be far off."}, "notes": ["The gradients are for atoms at rest. Vzz is the tensor's principal value of largest size. A coupling is the size of eQVzz/h, for the isotope's tabulated quadrupole moment Q (Stone, IAEA, INDC(NDS)-0833, 2021).", "The remaining notes are on the crystal's structure and ground state.", "The gap in r²SCAN is typically 20 to 30% too narrow, by our tests."], "caution": "The crystal's structure or ground state is in some doubt; see the notes after the results.", "values": {"sites": {"Li": {"Vzz_1e21_V_per_m2": -0.012, "asymmetry": 0.0, "isotope": "7Li", "quadrupole_coupling_size_MHz": 0.012, "highest_NQR_line_MHz": 0.006}, "Be": {"Vzz_1e21_V_per_m2": -0.06, "asymmetry": 0.0, "isotope": "9Be", "quadrupole_coupling_size_MHz": 0.077, "highest_NQR_line_MHz": 0.038}, "As": {"Vzz_1e21_V_per_m2": 0.075, "asymmetry": 0.0, "Vzz_axis": "along c", "isotope": "75As", "quadrupole_coupling_size_MHz": 0.566, "highest_NQR_line_MHz": 0.283}}}, "structure": {"origin_choice": 2, "cell": {"a": 3.738, "c": 6.193}, "sites": [["Li", "2c", 0.25, 0.25, 0.3494], ["Be", "2a", 0.75, 0.25, 0], ["As", "2c", 0.25, 0.25, 0.7776]], "relaxed_in": "r²SCAN", "starting_structure": "a measured one from the Crystallography Open Database"}, "ground_state": {"method": "r²SCAN", "program": "dft", "energy_above_hull_meV_per_atom": 0, "magnetic_order": "none"}, "notes_on_the_results": {"notes": ["By Löwdin's projections, As's p orbital along the axis of Vzz holds 1.41 electrons, and the two across it 1.30 each on average. These counts move charge from anions to cations, so they compare only between sites with like neighbours, and to about 0.03 electron. In our tests an imbalance of under 0.2 electron followed the gradient poorly.", "The remaining notes are on the crystal's structure and ground state.", "Learned potentials relaxed some other structures of this formula and put them higher, and DFT didn't calculate them, so one may still be lower."]}, "run_times": {"this_property": ["r²SCAN single point with electric field gradients (6 atoms, 392 k-points): 3 s on 4 vCPUs (AMD EPYC).", "r²SCAN single point (6 atoms, 392 k-points): 3 s on 4 vCPUs (AMD EPYC).", "Together these used 24 vCPU-seconds."]}}